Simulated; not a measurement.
{"formula": "CaTiGeO5", "space_group": "C2/c", "property": "refractive index and optical absorption", "method": {"name": "r²SCAN by independent particles, moved to HSE06's gap, without excitons, local fields, phonons or spin–orbit coupling", "program": "dft", "known_error": "In our tests on 54 crystals with direct gaps over 1.2 eV, it missed the refractive index measured below the gap by 3% on average, while Abbe numbers were about a quarter too high, and absorption near the edge was often only half the measured."}, "notes": ["The onsets share the error of HSE06's gap. In our tests on 35 oxides of early transition metals to which it gave over 4 eV, HSE06's gap was always wider than the measured one, mostly an edge of absorption, by 1.0 eV on average.", "The remaining notes are on the crystal's structure and ground state.", "In a wide-gap oxide of Ti, V, Nb, Ta, Mo or W, the gap in r²SCAN is typically 0 to 15% below the measured edge of absorption, by our tests."], "structure": {"cell": {"a": 6.668, "b": 8.882, "c": 7.132, "beta": 113.66}, "sites": [["Ca", "4e", 0, 0.3257, 0.25], ["Ti", "4a", 0, 0, 0], ["Ge", "4e", 0, 0.6815, 0.25], ["O", "4e", 0, 0.067, 0.25], ["O", "8f", 0.1056, 0.2087, 0.6066], ["O", "8f", 0.1901, 0.4423, 0.9212]], "relaxed_in": "r²SCAN", "starting_structure": "a calculated one from the Materials Project"}, "values": {"refractive_index_at_long_wavelengths": 1.98, "electronic_permittivity": 3.94, "refractive_index_at_589_nm": 2.04, "refractive_index_at_589_nm_by_polarisation": {"perpendicular to the bc plane": 1.97, "along b": 1.98, "along c": 2.15}, "birefringence_at_long_wavelengths": 0.154, "birefringence_at_589_nm": 0.18, "abbe_number": 26, "onset_of_direct_absorption_at_1_per_μm_eV": 4.56, "onset_above_band_gap_eV": 0.08, "onset_of_direct_absorption_at_10_per_μm_eV": 4.89, "direct_absorption_at_589_nm_per_μm": 0, "efficiency_of_an_ideal_solar_cell_0.5_μm_thick_by_direct_absorption_percent": 0.0}, "ground_state": {"method": "r²SCAN", "program": "dft", "energy_above_hull_meV_per_atom": 0, "magnetic_order": "none"}, "notes_on_the_results": {"notes": ["Every transition is moved up by 1.19 eV, which makes the least direct gap 4.53 eV, as in HSE06. The band gap in HSE06 is 4.48 eV, and without phonons nothing is absorbed between the two.", "The transition across r²SCAN's least direct gap, at Γ, is weak: its Kane energy 2|p|²/m is 0.66 eV, as a mean over polarisations. The first transition at that point whose mean Kane energy is 1 eV or more lies 0.59 eV higher.", "Some polarisation reaches 1 per μm at 4.53 eV, and at 4.84 eV all of them do, a spread of 0.31 eV.", "Up to 12 eV, the mean ε₂, smoothed, has peaks of 5.4 at 5.8 eV and 4.2 at 8.3 eV."]}, "run_times": {"this_property": ["HSE06 single point with band energies (16 atoms, 30 k-points, bands at 2 k-points): 47 s on 16 vCPUs (AMD EPYC).", "r²SCAN single point with independent-particle optics, 2 runs (16 atoms, 100 k-points): 15 s (1 k-point for the optics, 45 empty bands) and 4.1 min (65 empty bands) on 4 vCPUs (AMD EPYC).", "Together these used 30 vCPU-minutes."]}}